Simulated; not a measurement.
{"property": "capture of carriers at a defect's level", "host": "anatase TiO₂", "formula": "TiO2", "space_group": "I4_1/amd", "defect": "N on a site of O", "symbol": "N_O", "level": "(+2/+1)", "method": "Every value is calculated by DFT, and not measured, in our plane-wave PAW DFT code. Each is under its method's name: the screened hybrid HSE06; DD-r²SCAN, which is r²SCAN with a share of 1/ε∞ = 0.166 of unscreened exact exchange; the middle-range hybrid HISS; or plain r²SCAN, whose gap is too narrow. The cell has 162 sites, on r²SCAN's lattice, with one mean-value k-point and smooth cutoffs centred on 510 eV (HSE06 and HISS) and 540 eV (DD-r²SCAN and r²SCAN). Each charge's start came from a search of many sites, shapes and spins in r²SCAN and HSE06, on an earlier build. HSE06 relaxed those starts. To find two states that a downhill path joins, one charge's structure is then given the other charge and relaxed. Each method relaxed both states at those spins, and followed each along the line through the minima, with closed shells kept unpolarised. Lower electronic states were searched for at both minima's structures, and not at the other points. The points take a looser SCF tolerance than the default, which moved a test's energy by under 0.2 meV. Where the carrier leaves its orbital on the defect, the difference of the two curves is extended as a straight line. Levels have Kumagai and Oba's correction (Phys. Rev. B 89, 195205), and count from that method's own band edges. The ions beyond the cell are added, as a second vibration that a point charge displaces, to the relaxation energies, Huang–Rhys factors, light, barriers and cross-sections. Cross-sections follow Alkauskas, Yan and Van de Walle (Phys. Rev. B 90, 075202), on each method's anharmonic curves. All take HSE06's electron–phonon coupling with the bands within 26 meV of the edge, uncorrected for the cell's charge, and a point charge's Sommerfeld factor at HSE06's harmonic mean mass. That analysis is by our own code. There is no spin–orbit coupling, dispersion term, vibrational entropy or narrowing of the gap by vibrations.", "lab_check": {"result": "This kind missed most of the marks that were set before it was compared with measurements. Only its levels passed. The figures are HSE06's, mostly for Si, Ge and GaN, and no gate oxide or silicon nitride was checked.", "levels": "Passed in HSE06 and DD-r²SCAN, and missed in the other two. 55 of 57 were found, and missed by 0.13 eV on average (10% of the gap), and by up to 0.67. DD-r²SCAN's missed by 0.13, HISS's by 0.18 and r²SCAN's by 0.28. Differences within a host missed by 0.14 eV, which is 90% of their mean size, though those over 0.2 eV had the right sign in 93% of pairs. The only three in oxides (Ga₂O₃ and ZnO) were all about 0.4 eV too shallow (34 to 71% of their depth). HSE06's gaps of GaN and AlN are 8% too narrow, and the other hybrids' 5 to 16% too wide. Oxides' gaps may be further off.", "relaxation_energies": "Missed. 20 were too large by 0.17 eV on average (53% of the measured mean), as an offset and not a factor, and the other hybrids' were larger still. In GaN about 0.07 eV of that comes from how the measured ones are defined. Changes within a host were good to 28%, and those over 0.1 eV had the right sign in 96% of pairs. Ten phonon energies were 37% too low, largely as they leave out the ions beyond the cell.", "light": "Missed. All 16 energies were too low, by 0.45 eV on average (17%; DD-r²SCAN's missed by 12% and HISS's by 11%) and by up to 1.3 in ZnO, though changes over 0.2 eV within a host all had the right sign. Ten widths in GaN were within 11% on average, but their order was unreliable.", "cross_sections": "Missed badly. 30 of 44 got a value. The 16 that release under three times their relaxation energy were off by a median factor of 10, and by up to 10⁵. The other 14 were off by a median factor of about 6,000, and by up to 10¹⁰ or more, nearly all too low, as were all 7 at attractive centres.", "barriers": "Missed. The cross-sections' own had a value for only 11, which missed by 0.02 eV on average, or as much as their size. Of the 16 classical barriers on the curves, 8 were under 0.1 eV, and the rest were 0.12 to 2.3 eV. So a high barrier or a small cross-section here doesn't show that the real capture is slow."}, "known_error": "A random sample, of 69 levels of 25 defects, was repeated in HSE06 in a cell about twice as large, at one k-point. In gaps over 2 eV the levels moved by 0.3% of the gap on average, the relaxation energies by 1.5% of their mean and the barriers by 5% of theirs. In narrower gaps those were 1.3%, 7% and 27%, the last mostly in a few cases. Cross-sections typically moved under twofold, but at worst by over 10⁵ (in Ge). By the later, fuller set of those repeats, about one in nine distances between the minima, and one in seven Huang–Rhys factors, moved by 10% or more. Searching 26 crossings in all coordinates changed their barriers by about 20% of their mean, and lowered 5 by over 0.1 eV. In a small cell, VASP's HSE06 repeated 172 sums of the two relaxation energies to 0.3% of their mean in the wider gaps, and to 0.5% in the narrower. In one more it ended in another electronic state, and was 55% higher. A barrier that rests on an extended curve is rough. Searching 61 defects again, with three times the random moves, found a lower state at 7 of their 183 stable charges (4%).", "definitions": "Q is the mass-weighted distance along the straight line from the higher charge's minimum (x = 0) to the lower's (x = 1). A charge's relaxation energy is its energy at the other's structure above its own minimum. Its phonon energy is from the cell's curvature along Q about that minimum, and its Huang–Rhys factor counts the phonons in its relaxation. A barrier on the curves is the least classical energy at which the two states meet, with the carrier at its band's edge. Tunnelling or a crossing off the line can make a real activation energy far lower, and a repulsive centre's field adds to it. Marcus's is (released − λ)²/4λ, for the mean relaxation energy λ, where the two are within twofold. A capture is inverted if it releases more than the final charge's relaxation energy. Light's energies are vertical ones, between the level and that band's edge. They're given where they lie in the gap and both charges keep the carrier on the defect, and don't show that it glows. A width is at half height, for a Gaussian. It takes one vibration along the line for all those in the cell, and so is narrower than they would give wherever soft and stiff ones both take part. A cross-section is for direct capture by many phonons alone, into one final structure, and is the coefficient over √(3kT/m), with the density-of-states mass. It leaves out capture through excited or hydrogen-like states, other vibrations, Auger capture and light, so a real one can be far larger. The carrier is taken to be in its band, though many oxides trap holes by themselves. A host's atom between the sites, with an empty site beside it, has sometimes just swung aside by about 1 Å, with its bonds whole. A small v is a vacancy.", "notes_with_values_in_HSE06_unless_they_name_another_method": ["In this host HSE06 traps a hole with no defect, about 0.51 eV from its band's edge. So a defect binds one only by as much as its level is deeper than that."], "band_gap_eV": {"HSE06": 3.68, "DD-r²SCAN": 3.97, "HISS": 4.47, "r²SCAN": 2.52}, "level_above_valence_band_eV": {"HSE06": 2.48, "DD-r²SCAN": 2.6, "HISS": 3.05, "r²SCAN": 1.63}, "distance_between_the_minima_u½Å": {"HSE06": 2.95, "DD-r²SCAN": 2.84, "HISS": 2.94, "r²SCAN": 2.6}, "longest_move_of_an_atom_Å": {"HSE06": 0.26, "DD-r²SCAN": 0.25, "HISS": 0.25, "r²SCAN": 0.22}, "part_of_each_relaxation_energy_from_ions_beyond_the_cell_eV": 0.24, "states": [{"charge": 2, "net_spin_μB": 1, "structure_in_HSE06": "One N lies 0.36 Å from a 3-fold site of O, with 1 O at 1.30 Å and 3 Ti at 2.01 to 2.34 Å. One O lies between the sites, with 1 N at 1.30 Å, 2 Ti at 1.98 to 2.71 Å and 1 O at 2.54 Å. A 3-fold site of O is empty, 2.49 Å from the N and 1.26 Å from the O. Those two atoms are 1.30 Å apart. Of the host's other atoms, these have drawn apart: O–Ti from 1.93 to 2.62 Å.", "relaxation_energy_eV": {"HSE06": 1.34, "DD-r²SCAN": 1.35, "HISS": 1.47, "r²SCAN": 1.17}, "phonon_energy_meV": {"HSE06": 33, "DD-r²SCAN": 34, "HISS": 35, "r²SCAN": 35}, "Huang_Rhys_factor": {"HSE06": 36.0, "DD-r²SCAN": 35.0, "HISS": 38.0, "r²SCAN": 29.0}}, {"charge": 1, "net_spin_μB": 0, "structure_in_HSE06": "One N lies 0.49 Å from a 3-fold site of O, with 1 O at 1.42 Å and 3 Ti at 2.01 to 2.08 Å. One O lies between the sites, with 1 N at 1.42 Å and 3 Ti at 1.91 to 2.62 Å. A 3-fold site of O is empty, 2.40 Å from the N and 1.01 Å from the O. Those two atoms are 1.42 Å apart.", "relaxation_energy_eV": {"HSE06": 1.25, "DD-r²SCAN": 1.26, "HISS": 1.39, "r²SCAN": 1.07}, "phonon_energy_meV": {"HSE06": 33, "DD-r²SCAN": 34, "HISS": 35, "r²SCAN": 34}, "Huang_Rhys_factor": {"HSE06": 33.0, "DD-r²SCAN": 32.0, "HISS": 35.0, "r²SCAN": 27.0}}], "electron_capture": {"reaction": "N_O(+2) + e⁻ → N_O(+1)", "centre": "attractive", "energy_released_eV": {"HSE06": 1.2, "DD-r²SCAN": 1.37, "HISS": 1.41, "r²SCAN": 0.89}, "barrier_on_the_curves_eV": {"HSE06": 0.0, "DD-r²SCAN": 0.0, "HISS": 0.0, "r²SCAN": 0.01}, "Marcus's_barrier_eV": {"HSE06": 0.0, "DD-r²SCAN": 0.0, "HISS": 0.0, "r²SCAN": 0.01}, "emitted_light_eV": {"DD-r²SCAN": 0.11}, "absorbed_light_that_frees_the_carrier_eV": {"HSE06": 2.54, "DD-r²SCAN": 2.72, "HISS": 2.89, "r²SCAN": 2.06}, "doubts_on_the_cross_section": "The coupling along the line is very weak, as it is where symmetry forbids it, so other vibrations, or a band just past the edge, may carry the capture. An attractive centre often captures much faster through its hydrogen-like states.", "direct_multiphonon_cross_section_at_300_K_cm²": {"HSE06": 1e-16, "DD-r²SCAN": 9.6e-17, "HISS": 1e-16, "r²SCAN": 6.3e-17}, "its_range_among_the_hybrids_in_decades": 0.0, "in_HSE06": {"coupling_eV_per_u½Å": 0.001, "coupling_taken_at": "N_O(+1)", "Sommerfeld_factor_at_300_K": 5.4, "coefficient_at_300_K_cm³_per_s": 1.3e-09, "cross_section_cm²": {"150 K": 2.3e-16, "450 K": 6.1e-17}, "its_activation_energy_near_300_K_eV": -0.03}}, "hole_capture": {"reaction": "N_O(+1) + h⁺ → N_O(+2)", "centre": "repulsive", "energy_released_eV": {"HSE06": 2.48, "DD-r²SCAN": 2.6, "HISS": 3.05, "r²SCAN": 1.63}, "barrier_rests_on_an_extended_curve_in": "HSE06, DD-r²SCAN and r²SCAN", "barrier_on_the_curves_eV": {"r²SCAN": 0.05}, "Marcus's_barrier_eV": {"HSE06": 0.27, "DD-r²SCAN": 0.32, "HISS": 0.46, "r²SCAN": 0.06}, "emitted_light_eV": {"HSE06": 1.14, "DD-r²SCAN": 1.25, "HISS": 1.58, "r²SCAN": 0.46}, "its_width_at_0_K_eV": {"HSE06": 0.57, "DD-r²SCAN": 0.58, "HISS": 0.61}, "absorbed_light_that_frees_the_carrier_eV": {"DD-r²SCAN": 3.86, "HISS": 4.44}, "direct_multiphonon_cross_section_at_300_K_cm²": {"HSE06": 9.3e-19, "DD-r²SCAN": 2.7e-19, "HISS": 1.2e-20, "r²SCAN": 1.2e-16}, "its_range_among_the_hybrids_in_decades": 1.9, "in_HSE06": {"coupling_eV_per_u½Å": 0.012, "coupling_taken_at": "N_O(+2)", "Sommerfeld_factor_at_300_K": 0.14, "coefficient_at_300_K_cm³_per_s": 9e-12, "cross_section_cm²": {"150 K": 1.7e-19, "450 K": 3.5e-18}, "its_activation_energy_near_300_K_eV": 0.08}}, "agreement_between_methods": {"the_level_lies": {"in the gap's upper half": "HSE06, DD-r²SCAN, HISS and r²SCAN"}, "the_lower_barrier_on_the_curves_is": {"the electron's": "HSE06, DD-r²SCAN and HISS", "neither, within 0.05 eV or both too high": "r²SCAN"}, "the_electron's_capture_is": {"not inverted": "HSE06 and r²SCAN", "inverted": "DD-r²SCAN and HISS"}, "the_hole's_capture_is": {"inverted": "HSE06, DD-r²SCAN, HISS and r²SCAN"}, "range_of_λ_among_the_hybrids_as_percent_of_its_mean": 10}, "atoms_in_HSE06": {"orbital_that_takes_the_carrier": "By Löwdin's projections at x = 0.5 and one k-point, which can make like atoms differ, it has 42% on N1 (mostly p), 28% on O1 (mostly p) and 8% on Ti5 (mostly d), and 1% on the half of the atoms that is furthest from the defect.", "bonds_and_near_distances_that_change_most_Å_from_+2_to_+1": ["Ti4–O1 2.897 → 2.623", "O2–Ti6 2.621 → 2.354", "Ti5–N1 2.341 → 2.076", "Ti3–O1 2.708 → 2.551", "Ti5–O4 1.847 → 1.990", "N1–O1 1.298 → 1.421"], "columns": "atom | place at x = 0, in Å from the defect's middle | move to x = 1, in Å | moments at x = 0 and 1, in μB | Bader charges likewise", "nearest_atoms": ["N1 | 0.87 0.85 0.33 | -0.16 -0.04 0.14 | 0.48 0.00 | -0.51 -0.84", "O1 | -0.15 0.12 -0.02 | -0.13 -0.22 0.01 | 0.34 0.00 | -0.67 -0.82", "O2 | -2.20 -0.98 -1.55 | -0.13 0.02 -0.09 | 0.00 0.00 | -1.19 -1.21", "Ti1 | 1.41 -1.08 0.16 | -0.05 0.02 -0.02 | 0.01 0.00 | 2.33 2.34", "Ti2 | 1.14 2.92 0.06 | -0.05 -0.15 0.01 | 0.02 0.00 | 2.42 2.41", "Ti3 | -0.58 -0.96 -2.46 | -0.02 0.05 0.05 | 0.01 0.00 | 2.41 2.42", "Ti4 | -2.84 -0.94 0.15 | 0.07 0.04 0.00 | 0.01 0.00 | 2.40 2.41", "Ti5 | 1.20 0.91 2.64 | -0.06 -0.03 -0.15 | 0.06 0.00 | 2.42 2.40", "O3 | 1.17 -1.11 -1.81 | 0.02 0.01 -0.04 | 0.01 0.00 | -1.24 -1.24", "O4 | 1.18 0.92 4.49 | -0.02 -0.02 0.00 | 0.01 0.00 | -1.19 -1.22", "Ti6 | -4.69 -0.98 -2.35 | 0.11 0.00 0.04 | 0.00 0.00 | 2.42 2.43"]}, "curves_in_HSE06": {"columns": "x | Q in u½Å | the cell's energy in eV above its own minimum, of N_O(+2) | of N_O(+1). Brackets mark a point that the curve leaves out, as one charge's electrons are changing their state there or before it, and a dash one that wasn't obtained.", "points": ["-1.52 | -4.46 | 2.601 | –", "-1.12 | -3.28 | 1.402 | –", "-0.73 | -2.16 | 0.602 | (2.571)", "-0.36 | -1.05 | 0.141 | 1.761", "0.00 | 0.00 | 0.000 | 1.008", "0.25 | 0.74 | 0.069 | 0.584", "0.50 | 1.47 | 0.275 | 0.267", "0.75 | 2.21 | 0.617 | 0.069", "1.00 | 2.95 | 1.096 | 0.000", "1.36 | 4.00 | 2.014 | 0.153", "1.70 | 5.02 | (3.105) | 0.618", "2.04 | 6.01 | (3.948) | 1.421", "2.38 | 7.00 | – | 2.626"]}, "host_crystal": {"primitive_cell_Å": ["-3.7775 0.0000 0.0000", "0.0000 -3.7775 0.0000", "1.8888 1.8888 4.7904"], "supercell_matrix": [[2, -1, 2], [1, -2, -2], [4, 1, 1]], "nearest_image_Å": 12.8, "means_over_directions_in_r²SCAN": {"optical_permittivity": 6.02, "static_permittivity": 47.8, "mean_longitudinal_optical_phonon_meV": 100}, "masses_of_one_band_and_valley_in_HSE06": {"electron": {"density_of_states": 0.86, "harmonic_mean": 0.61}, "hole": {"density_of_states": 1.5, "harmonic_mean": 1.4}}}, "notes_on_the_results": {"notes_with_values_in_HSE06_unless_they_name_another_method": ["This N_O(+2) lies 0.24 eV above the lowest that was found at that charge, and so is metastable. The level between the two charges' lowest states is at 2.71 eV from the valence band's edge.", "N_O(+2) is never the lowest charge (a negative U), by at least 0.17 eV: +5 and -1 are equal at 2.15 eV from the valence band's edge.", "N_O(+1) is never the lowest charge (a negative U), by at least 0.73 eV: +5 and -1 are equal at 2.15 eV from the valence band's edge."]}, "run_times": ["HSE06 relaxation and search for lower electronic states in our DFT code, 4 runs (162 atoms): 29 to 35 s each on one H100.", "HSE06 in our DFT code: both charges' relaxations, the points of both curves, and the searches for lower electronic states (162 atoms): 201 s on one H100.", "HSE06 relaxation of the perfect supercell, and band edges in the primitive cell, in our DFT code (162 atoms): 15 s on one H100.", "HSE06 electron–phonon couplings with the band edges in our DFT code (162 atoms): 183 s on one H100.", "DD-r²SCAN in our DFT code: both charges' relaxations, the points of both curves, and the searches for lower electronic states (162 atoms): 237 s on one H100.", "DD-r²SCAN relaxation of the perfect supercell, and band edges in the primitive cell, in our DFT code (162 atoms): 18 s on one H100.", "HISS in our DFT code: both charges' relaxations, the points of both curves, and the searches for lower electronic states (162 atoms): 303 s on one H100.", "HISS relaxation of the perfect supercell, and band edges in the primitive cell, in our DFT code (162 atoms): 43 s on one H100.", "r²SCAN in our DFT code: both charges' relaxations, the points of both curves, and the searches for lower electronic states (162 atoms): 1,156 s on 32 vCPUs (AMD EPYC 9755).", "r²SCAN relaxation of the perfect supercell, and band edges in the primitive cell, in our DFT code (162 atoms): 27 s on 32 vCPUs (AMD EPYC 9755)."]}